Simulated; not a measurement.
{"formula": "C12H18Cl2N2O2", "space_group": "P-1", "property": "band gap under pressure", "method": {"name": "r²SCAN+rVV10, from cells of slightly less and more volume with the shape and atoms relaxed, at 0 K", "program": "dft", "known_error": "In our tests of r²SCAN on nine mostly stiff crystals without moments, the gap's dE/d ln V was on average 1.0 eV from the measured one and its dE/dP 7 meV per GPa, though a soft crystal's error per GPa can be many times that."}, "notes": ["Its molecules, chains or layers are only weakly bound to one another, so the modulus, and any slope per GPa, is rough.", "The remaining notes are on the crystal's structure and ground state.", "In a crystal of molecules, the gap in r²SCAN+rVV10 was typically 35 to 45% narrower than by G₀W₀ in our tests."], "caution": "Some of these results are doubtful; see the notes after them.", "structure": {"cell": {"a": 5.317, "b": 7.073, "c": 9.62, "alpha": 105.28, "beta": 101.75, "gamma": 97.45}, "sites": [["C", "2i", 0.0138, 0.3995, 0.4512], ["C", "2i", 0.1323, 0.6013, 0.8051], ["C", "2i", 0.3149, 0.6576, 0.9398], ["C", "2i", 0.3896, 0.1717, 0.1653], ["C", "2i", 0.4204, 0.7714, 0.7024], ["C", "2i", 0.4421, 0.2281, 0.0447], ["H", "2i", 0.0112, 0.7178, 0.4962], ["H", "2i", 0.0609, 0.4902, 0.2176], ["H", "2i", 0.1679, 0.1223, 0.6862], ["H", "2i", 0.1269, 0.8814, 0.3138], ["H", "2i", 0.2051, 0.4101, 0.4264], ["H", "2i", 0.2049, 0.0812, 0.1593], ["H", "2i", 0.2695, 0.6151, 0.0335], ["H", "2i", 0.2966, 0.1821, 0.9388], ["H", "2i", 0.4463, 0.812, 0.6042], ["O", "2i", 0.0202, 0.0542, 0.7121], ["N", "2i", 0.1873, 0.66, 0.6904], ["Cl", "2i", 0.462, 0.7299, 0.3341]], "relaxed_in": "r²SCAN+rVV10", "starting_structure": "a measured one from the Crystallography Open Database"}, "values": {"gap_slope_with_pressure_meV_per_GPa": null, "gap_slope_with_log_volume_eV": null, "least_direct_gap_slope_with_log_volume_eV": null, "hydrostatic_bulk_modulus_GPa": 13.5}, "ground_state": {"method": "r²SCAN+rVV10", "program": "dft", "energy_above_hull_meV_per_atom": 183, "band_gap_eV": 3.01, "magnetic_order": "none"}, "notes_on_the_results": {"notes": ["With 2% less and more volume (steps of 0.02 in ln V), and the shape and atoms relaxed, the pressure changes by +0.29 and −0.25 GPa, which is a bulk modulus of 13.5 GPa. Each 1% of volume changes a by 0.17%, b by 0.46% and c by 0.31%, and the angles too.", "The r²SCAN+rVV10 gap changes by +8 meV when squeezed and by −28 meV when stretched. Those make no single slope. The squeezed side alone gives a dE/d ln V of −0.40 eV and the stretched side −1.38, and neither counts as a result.", "The least direct gap changes by −5 meV when squeezed and by −25 meV when stretched. Those make no single slope. The squeezed side alone gives a dE/d ln V of 0.23 eV and the stretched side −1.23, and neither counts as a result.", "The remaining notes are on the crystal's structure and ground state.", "Its volume ends 7% smaller than in the measured structure from which it began. The calculation leaves out thermal and zero-point expansion."]}, "run_times": {"this_property": ["r²SCAN+rVV10 relaxation in a fixed cell, 11 runs (36 atoms, 140 k-points): from 29 s (2 steps) to 1.7 min (8 steps) on 16 vCPUs, summing to 10 min.", "r²SCAN+rVV10 single point with band energies, 3 runs (36 atoms, 30 k-points): from 10 s (bands at 74 k-points) to 14 s (bands at 75 k-points) on 16 vCPUs (Intel Xeon), summing to 37 s.", "Together these used 2.8 vCPU-hours."]}}